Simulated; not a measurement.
{"material": "amorphous Zr₇₁Ta₂₉ oxide", "family": "optical oxide films and glasses", "design": {"base": "Zr", "second": "Ta", "second_percent": 29, "third": null, "third_percent": 0, "fourth": null, "fourth_percent": 0}, "nominal_atomic_percent": {"O": 68.2, "Ta": 9.22, "Zr": 22.58}, "method": "One cell of this glass, which learned potentials quenched from the melt and DFT then relaxed. One cell's values scatter about the glass's. Springs kept the hot anions from pairing. So fast a quench leaves more disorder than a real glass has, and the composition may really crystallise or unmix. VASP then calculated the cells in r²SCAN+rVV10 at one k-point, without spin. A cell counts as relaxed if no force is over 0.15 eV/Å. A learned potential proposes how the ions follow a strain or a field, and directions in which it slides are pinned. That can leave one cell's modulus a fifth too high. The moduli are Voigt's averages, an upper bound. Neighbours are counted within 1.32 times the cation's usual distance to its three nearest anions, and their means are over the cations. The mean bond length averages each kind of bond's median. The formation energy is from the elements' crystals and molecules, whose runs had their own cutoff and k-meshes, with no correction. The electrons' responses are plain r²SCAN's. The spectrum is of independent electrons on a finer mesh, with the empty bands raised by HSE06's shift. Tauc's line is fitted where α is 30,000 to 200,000 per cm, and no gap is given where it ends well below the cells' lowest transitions. The index is at 633 nm, from ε∞ in a finite field, with that spectrum's dispersion.", "check_against_measurements": {"summary": "Against measurements on dense films and bulk glasses of oxides and oxynitrides, this method's mean error, and its root-mean-square error in a change, were: density 1% low and 5% (45 cases); Young's modulus 18% low and 21% (29 cases); index 1% high and 3% (34 cases); dielectric constant κ 3% low and 37% (76 cases); Tauc gap 13% low and 23% (31 cases, and 1 with no value). Over amorphous materials of all sorts, they were 1% high and 2% for 50 bond lengths, and 1% high and 13% for 53 coordination numbers. No formation energy or thermal conductivity was compared.", "properties": {"density": {"bar": "met", "least_change_taken_as_resolved": "12%"}, "Young's modulus": {"bar": "missed, with an error in a change of 21% (23% among films), against a bar of 11% and 64% for predicting no change", "least_change_taken_as_resolved": "26%"}, "refractive index": {"bar": "missed, with an error in a change of 4.1% among films, against a bar of 3.5% and 19% for predicting no change", "least_change_taken_as_resolved": "7%"}, "dielectric constant κ": {"bar": "missed, with an error in a change of 37% (45% among films), against a bar of 15% and 90% for predicting no change", "least_change_taken_as_resolved": "57%"}, "Tauc gap": {"bar": "missed, with an error in a change of 23%, against a bar of 9% and 39% for predicting no change", "least_change_taken_as_resolved": "26%"}, "mean bond length": {"bar": "missed, with an error in a change of 2.7% among films, against a bar of 2% and 22% for predicting no change", "least_change_taken_as_resolved": "4%"}, "mean coordination number": {"bar": "missed, with an error in a change of 13% (15% among films), against a bar of 10% and 69% for predicting no change", "least_change_taken_as_resolved": "17%"}}}, "known_limit": "In the comparison with measurements, five of nine films with much La or Zr had a calculated κ of 1.6 to 1.8 times the measured one, though two of LaLuO₃ had a third too little. So a rise in κ that comes from adding either may not be real.", "atoms_in_the_cell": {"O": 71, "Ta": 10, "Zr": 23}, "density_g_per_cm3": 6.405, "youngs_modulus_gpa": 131.75, "mean_coordination": 6.242, "mean_bond_length_angstrom": 2.078, "formation_energy_ev_per_atom": -3.45, "static_dielectric_constant": 21.354, "refractive_index": 2.188, "tauc_gap_ev": 4.813, "bulk_modulus_gpa": 115.621, "shear_modulus_gpa": 50.283, "electronic_dielectric_constant": 4.608, "hse06_gap_between_levels_at_gamma_ev": 4.948, "failures": [], "structure_from_the_learned_potential": {"cubic_cell_side_angstrom": 10.967, "positions_angstrom": {"O": [[5.199, 4.56, 10.203], [1.158, 1.737, 5.742], [7.855, 6.291, 5.349], [4.665, 1.649, 9.894], [7.772, 4.822, 8.475], [2.899, 6.116, 7.986], [0.502, 7.076, 8.624], [5.444, 8.361, 2.458], [10.822, 0.929, 0.909], [6.01, 10.625, 7.6], [8.487, 7.452, 8.093], [4.734, 9.551, 4.874], [9.293, 0.89, 9.914], [2.743, 4.281, 1.685], [8.288, 9.884, 6.703], [0.248, 10.92, 3.745], [9.728, 9.587, 8.975], [6.938, 9.839, 9.76], [3.253, 0.896, 3.354], [4.91, 6.561, 4.554], [6.253, 8.288, 6.6], [9.617, 2.911, 4.592], [2.291, 7.245, 10.692], [4.882, 10.442, 0.972], [9.004, 6.094, 3.074], [1.251, 2.53, 2.996], [2.7, 1.447, 0.637], [4.059, 8.893, 9.879], [2.405, 9.682, 5.73], [0.305, 6.061, 1.428], [9.073, 6.522, 10.654], [3.528, 1.48, 6.319], [7.887, 4.136, 0.225], [6.14, 10.92, 3.421], [10.136, 7.989, 5.561], [8.024, 1.843, 1.357], [0.149, 4.98, 3.933], [6.205, 1.42, 5.88], [3.83, 8.367, 7.589], [5.543, 6.329, 8.384], [1.896, 7.251, 5.383], [9.838, 3.643, 2.004], [6.386, 7.51, 10.376], [2.295, 9.459, 2.878], [9.878, 3.375, 9.13], [2.903, 3.814, 9.482], [0.084, 10.415, 6.302], [7.104, 1.974, 8.556], [2.783, 6.87, 2.601], [10.072, 5.221, 6.228], [7.254, 4.571, 3.855], [7.067, 2.24, 3.56], [5.287, 2.818, 1.566], [7.511, 8.629, 4.468], [4.684, 3.476, 4.28], [10.575, 8.497, 0.149], [3.511, 0.115, 8.37], [1.509, 9.533, 8.814], [10.803, 8.275, 2.718], [7.763, 7.608, 1.702], [8.627, 0.173, 4.322], [1.017, 1.184, 8.904], [1.763, 10.073, 0.486], [4.974, 3.618, 7.293], [8.008, 10.122, 1.454], [5.723, 5.501, 2.136], [0.567, 3.489, 0.157], [2.538, 4.5, 4.663], [7.803, 3.753, 6.152], [9.252, 1.533, 7.102], [1.265, 4.036, 7.282]], "Ta": [[8.379, 7.909, 6.164], [0.67, 4.162, 2.059], [9.907, 7.7, 9.362], [7.77, 0.499, 2.705], [2.434, 7.869, 8.962], [8.392, 3.141, 7.885], [9.652, 7.177, 1.64], [6.339, 3.085, 5.043], [4.306, 4.904, 8.491], [9.226, 4.75, 4.632]], "Zr": [[4.305, 10.055, 2.933], [2.767, 2.411, 4.634], [0.073, 10.677, 10.179], [3.827, 7.973, 5.67], [4.979, 1.439, 7.828], [6.951, 3.678, 1.959], [1.45, 0.532, 2.184], [6.8, 6.857, 3.493], [0.68, 9.143, 4.762], [1.109, 5.402, 5.793], [7.03, 5.621, 10.054], [10.221, 1.111, 5.316], [3.9, 5.356, 3.124], [1.003, 3.212, 9.0], [9.559, 2.6, 0.192], [6.584, 10.232, 5.52], [5.714, 8.503, 8.574], [3.555, 10.89, 10.412], [1.61, 7.991, 1.49], [6.465, 8.997, 0.766], [3.843, 3.075, 0.294], [1.927, 0.183, 7.04], [8.09, 10.938, 8.498]]}}, "structure_relaxed_by_dft": {"cubic_cell_side_angstrom": 10.935, "positions_angstrom": {"O": [[5.193, 4.534, 10.104], [1.146, 1.71, 5.728], [7.838, 6.244, 5.349], [4.642, 1.64, 9.839], [7.75, 4.81, 8.433], [2.905, 6.08, 7.869], [0.517, 7.038, 8.55], [5.419, 8.336, 2.469], [10.781, 0.952, 0.916], [6.016, 10.583, 7.573], [8.452, 7.413, 8.097], [4.736, 9.528, 4.875], [9.261, 0.904, 9.894], [2.747, 4.278, 1.684], [8.287, 9.829, 6.701], [0.215, 10.885, 3.734], [9.699, 9.554, 8.957], [6.92, 9.827, 9.75], [3.228, 0.899, 3.36], [4.913, 6.53, 4.55], [6.238, 8.242, 6.574], [9.584, 2.867, 4.543], [2.295, 7.196, 10.651], [4.823, 10.418, 0.977], [8.941, 6.043, 3.052], [1.24, 2.537, 3.001], [2.676, 1.468, 0.621], [4.057, 8.859, 9.873], [2.424, 9.671, 5.701], [0.323, 6.06, 1.428], [9.065, 6.491, 10.637], [3.508, 1.524, 6.317], [7.854, 4.126, 0.23], [6.109, 10.888, 3.413], [10.122, 7.918, 5.562], [8.022, 1.863, 1.377], [0.146, 4.983, 3.941], [6.19, 1.405, 5.849], [3.827, 8.357, 7.588], [5.53, 6.322, 8.337], [1.91, 7.258, 5.375], [9.81, 3.67, 1.998], [6.373, 7.489, 10.356], [2.269, 9.441, 2.883], [9.863, 3.375, 9.112], [2.931, 3.8, 9.379], [0.087, 10.35, 6.294], [7.079, 1.982, 8.528], [2.765, 6.871, 2.604], [10.027, 5.163, 6.248], [7.184, 4.55, 3.88], [7.008, 2.239, 3.58], [5.277, 2.774, 1.515], [7.51, 8.582, 4.457], [4.634, 3.461, 4.194], [10.549, 8.467, 0.147], [3.527, 0.07, 8.317], [1.508, 9.493, 8.813], [10.764, 8.251, 2.721], [7.741, 7.614, 1.695], [8.552, 0.14, 4.377], [1.034, 1.167, 8.905], [1.744, 10.051, 0.497], [5.05, 3.632, 7.126], [7.951, 10.126, 1.471], [5.699, 5.485, 2.116], [0.585, 3.509, 0.16], [2.525, 4.523, 4.68], [7.812, 3.712, 6.112], [9.236, 1.508, 7.112], [1.255, 3.994, 7.241]], "Ta": [[8.351, 7.862, 6.161], [0.677, 4.179, 2.062], [9.897, 7.668, 9.331], [7.744, 0.536, 2.738], [2.432, 7.836, 8.925], [8.386, 3.136, 7.855], [9.609, 7.152, 1.636], [6.247, 3.122, 5.088], [4.323, 4.876, 8.374], [9.192, 4.71, 4.626]], "Zr": [[4.278, 10.038, 2.942], [2.731, 2.43, 4.622], [0.057, 10.654, 10.163], [3.849, 7.941, 5.67], [4.975, 1.411, 7.781], [6.917, 3.65, 1.98], [1.434, 0.541, 2.19], [6.784, 6.834, 3.48], [0.687, 9.093, 4.753], [1.091, 5.425, 5.823], [7.013, 5.608, 10.022], [10.182, 1.08, 5.309], [3.882, 5.351, 3.121], [1.011, 3.202, 8.979], [9.531, 2.617, 0.2], [6.592, 10.21, 5.486], [5.709, 8.49, 8.555], [3.518, 10.865, 10.371], [1.595, 7.977, 1.48], [6.425, 8.994, 0.766], [3.832, 3.083, 0.262], [1.931, 0.173, 7.012], [8.077, 10.913, 8.473]]}}, "run_times": ["melt and quench on the learned potential PET-MAD-S 1.6 (with VASP's single points, to correct its pressure), 6 runs (97 to 104 atoms): 4,891 to 10,771 s each on 4 vCPUs (AMD EPYC).", "r²SCAN+rVV10 relaxation in VASP, 6 runs (97 to 104 atoms): 375 to 1,068 s each on 16 vCPUs (AMD EPYC, Intel Xeon).", "r²SCAN response to a field in VASP, 4 runs (97 to 104 atoms): 1,674 to 2,140 s each on 16 vCPUs (AMD EPYC).", "r²SCAN+rVV10 force constants in VASP, 4 runs (97 to 104 atoms): 535 to 823 s each on 16 vCPUs (AMD EPYC, Intel Xeon).", "r²SCAN+rVV10 elastic constants in VASP, 6 runs (97 to 104 atoms): 705 to 1,504 s each on 16 vCPUs (AMD EPYC).", "HSE06 levels in VASP, 4 runs (97 to 104 atoms): 216 to 280 s each on 16 vCPUs (AMD EPYC, Intel Xeon).", "r²SCAN optical spectrum in VASP, 4 runs (97 to 104 atoms): 777 to 1,020 s each on 16 vCPUs (AMD EPYC)."]}